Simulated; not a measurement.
{"formula": "Pd8Bi2Se", "space_group": "C2/m", "property": "plasma frequency and Fermi velocity", "method": {"name": "r²SCAN", "program": "The DFT code and BoltzTraP2 26.3.1", "known_error": "In our tests on 28 metals, its plasma frequencies missed the measured ones by 13% in the median and were mostly too high, most of all in the magnets Fe and FeSn, at 1.7 and 2.6 times the measured."}, "notes": ["BoltzTraP2 interpolated the bands from 2378 irreducible k-points. The sums over the Fermi surface are at 300 K, without spin–orbit coupling. The plasma frequency is Drude's, unscreened. All electrons are taken to have one mean free path λ, which isn't calculated. Correlations that make electrons heavier are left out."], "values": {"plasma_frequency_eV": 3.73, "rms_fermi_velocity_1e5_m_per_s": 4.76, "resistivity_times_mean_free_path_1e-16_ohm_m2": 17.6, "lowest_plasma_frequency_eV": 2.78, "highest_plasma_frequency_eV": 4.16, "resistivity_times_mean_free_path_along_best_axis_1e-16_ohm_m2": 14.0, "resistivity_times_mean_free_path_along_worst_axis_1e-16_ohm_m2": 30.3}, "structure": {"cell": {"a": 14.985, "b": 4.501, "c": 5.746, "beta": 101.18}, "sites": [["Pd", "4i", 0.0852, 0, 0.4202], ["Pd", "4i", 0.1546, 0, 0.9114], ["Pd", "4i", 0.333, 0, 0.7966], ["Pd", "4i", 0.4777, 0, 0.2403], ["Bi", "4i", 0.3, 0, 0.3179], ["Se", "2a", 0, 0, 0]], "relaxed_in": "r²SCAN", "starting_structure": "a calculated one from the Alexandria database"}, "ground_state": {"method": "r²SCAN", "program": "dft", "energy_above_hull_meV_per_atom": 58, "magnetic_order": "none"}, "notes_on_the_results": {"notes": ["The plasma frequency is 4.16 eV at 14° from the normal to the ab plane, 4.10 along b and 2.78 at 14° from a, with a root mean square of 3.73. On their own k-mesh, these sums have 0.41 states per eV and atom at the Fermi level.", "The resistivity times λ is 14.0 × 10⁻¹⁶ Ω m² at 12° from the normal to the ab plane, 15.0 along b and 30.3 at 12° from a, with a harmonic mean of 17.6."]}, "run_times": {"this_property": ["r²SCAN single point with band energies, 9 runs (11 atoms, 270 k-points): from 15 s (bands at 109 k-points) to 37 s (bands at 793 k-points) on 16 vCPUs, summing to 3.3 min.", "BoltzTraP2, band interpolation and Boltzmann transport, 4 runs (11 atoms, 6 bands): from 3 s (109 irreducible k-points) to 23 s (2,378 irreducible k-points) on 4 vCPUs (Intel Xeon), summing to 35 s.", "Together these used 55 vCPU-minutes."]}}